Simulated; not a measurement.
{"formula": "Sm2DyYN4", "space_group": "P2/m", "property": "effective masses", "method": {"name": "r²SCAN without spin–orbit coupling or phonons, as the bare bands' conductivity masses, averaged over each edge's carriers at 300 K", "program": "Our DFT code and BoltzTraP2 26.3.1"}, "notes": ["A carrier's mass is the harmonic mean over directions.", "The distance to the next band is the least at one k-point, among the states within 0.1 eV of the edge.", "Real 4f levels, which are left out, can lie within the gap, and then take the place of a band edge.", "Coordinates of k are in the reciprocal axes of the conventional cell.", "The remaining notes are on the crystal's structure and ground state.", "Sm and Dy are calculated as trivalent, with their 4f electrons held in the core, so those moments and levels are left out. Their PAW files are pslibrary's, regenerated with an added f projector that was set by agreement with VASP.", "Sm's empty 4f level may really lie below the conduction band, and narrow the gap."], "caution": "Some of these results are doubtful; see the notes after them.", "structure": {"cell": {"a": 6.09, "b": 3.516, "c": 6.093, "beta": 109.46}, "sites": [["Sm", "1a", 0, 0, 0], ["Sm", "1e", 0.5, 0.5, 0], ["Dy", "1f", 0, 0.5, 0.5], ["Y", "1g", 0.5, 0, 0.5], ["N", "2m", 0.2474, 0, 0.743], ["N", "2n", 0.252, 0.5, 0.2568]], "relaxed_in": "r²SCAN", "starting_structure": "a calculated one from the Alexandria database"}, "values": {"electron_mass_mₑ": 0.17, "electron_masses_by_direction_mₑ": {"along b": 0.16, "at 11° from [10−1]": 0.17, "at 11° from [101]": 0.18}, "electron_density_of_states_mass_mₑ": 0.52, "effective_density_of_conduction_states_at_300_K_per_cm3": 9.4e+18, "conduction_bottom_at": "zone-boundary point k = (0.5, 0.5, −0.5)", "distance_to_the_next_conduction_band_eV": 0.0, "hole_mass_mₑ": 0.49, "hole_masses_by_direction_mₑ": {"along b": 0.47, "at 2° from the normal to the bc plane": 0.5, "at 2° from c": 0.51}, "hole_density_of_states_mass_mₑ": 1.0, "effective_density_of_valence_states_at_300_K_per_cm3": 2.7e+19, "valence_top_at": "Γ", "distance_to_the_next_valence_band_eV": 0.0}, "ground_state": {"method": "r²SCAN", "program": "our DFT code", "energy_above_hull_meV_per_atom": 10, "magnetic_order_without_4f_moments": "none"}, "notes_on_the_results": {"notes": ["The conduction band comes within 0.02 eV of its bottom at Γ too.", "Two bands meet at the conduction bottom, to within 5 meV.", "The gap of these bands, 0.30 eV, is well under HSE06's, 0.78, so a light band's mass is probably too light.", "The remaining notes are on the crystal's structure and ground state.", "In r²SCAN, a gap as narrow as this crystal's is often half the real one, or less."], "on_the_method": {"known_error": "These bands' gap is far from HSE06's, which our tests don't cover, and a light band's mass can then be off by a factor of two or more."}}, "run_times": {"this_property": ["Our DFT code, r²SCAN single point with band energies, 2 runs (8 atoms, 200 k-points): 10 s (bands at 1 k-point) and 15 s (bands at 126 k-points) on 4 vCPUs (Intel Xeon).", "Our DFT code, r²SCAN single point with band energies, 4 runs (8 atoms, 200 k-points): from 7 s (bands at 284 k-points) to 10 s (bands at 265 k-points) on 16 vCPUs (Intel Xeon), summing to 32 s.", "BoltzTraP2, band interpolation and Boltzmann transport (8 atoms, 7 bands, 643 irreducible k-points): 15 s on 4 vCPUs (AMD EPYC).", "Together these used 11 vCPU-minutes."]}}